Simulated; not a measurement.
{"formula": "LaMg2AuGe", "space_group": "I4mm", "property": "electric field gradients and quadrupole couplings", "method": {"name": "r²SCAN", "program": "dft", "known_error": "These runs use's own PAW data, which differ from the ground state's."}, "notes": ["The gradients are for atoms at rest. Vzz is the tensor's principal value of largest size. A coupling is the size of eQVzz/h, for the isotope's tabulated quadrupole moment Q (Stone, IAEA, INDC(NDS)-0833, 2021).", "Spin–orbit coupling is left out, which can move the gradients at and beside Au. In our tests it moved some heavy elements' by next to nothing, and Bi's in Bi₂Se₃ by over half."], "caution": "Some of these results are doubtful; see the notes after them.", "values": {"sites": {"La": {"Vzz_1e21_V_per_m2": 10.0, "asymmetry": 0.0, "isotope": "139La", "quadrupole_coupling_size_MHz": 50.0, "highest_NQR_line_MHz": 10.7}, "Mg": {"Vzz_1e21_V_per_m2": 0.98, "asymmetry": 0.32, "isotope": "25Mg", "quadrupole_coupling_size_MHz": 4.74, "highest_NQR_line_MHz": 1.39}, "Au": {"Vzz_1e21_V_per_m2": -16.8, "asymmetry": 0.0, "Vzz_axis": "along c (towards a neighbouring Ge)", "isotope": "197Au", "quadrupole_coupling_size_MHz": 223, "highest_NQR_line_MHz": 111}, "Ge": {"Vzz_1e21_V_per_m2": 6.03, "asymmetry": 0.0, "isotope": "73Ge", "quadrupole_coupling_size_MHz": 28.6, "highest_NQR_line_MHz": 4.77}}}, "structure": {"cell": {"a": 4.348, "c": 11.997}, "sites": [["La", "2a", 0, 0, 0], ["Mg", "4b", 0, 0.5, 0.237], ["Au", "2a", 0, 0, 0.3708], ["Ge", "2a", 0, 0, 0.5875]], "relaxed_in": "r²SCAN", "starting_structure": "a calculated one from the Open Quantum Materials Database"}, "ground_state": {"method": "r²SCAN", "program": "dft", "energy_above_hull_meV_per_atom": 0, "magnetic_order": "none"}, "notes_on_the_results": {"notes": ["By Löwdin's projections in the DFT code, Au's d orbitals hold 9.71 electrons, and dxy + dx²−y² − (dxz + dyz)/2 − dz² is +0.04, with z along the axis of Vzz. These counts move charge from anions to cations, so they compare only between sites with like neighbours, and to about 0.03 electron. A positive imbalance makes Vzz more positive, but uneven p orbitals, which aren't counted, often outweigh it.", "The gradient at Au is less sure than the known error says. Those of linear gold(I) were 11 to 38% too small, and those of square-planar gold(III) up to 1.9 mm/s off, most of all where the measured one is near zero.", "At La, Mg and Ge, a coarser mesh of k-points may change the gradient by up to a quarter, or by 0.04 × 10²¹ V/m² where it is small."]}, "run_times": {"this_property": ["r²SCAN single point with electric field gradients (5 atoms, 4,000 k-points): 2.0 min on 4 vCPUs (Intel Xeon).", "r²SCAN single point with electric field gradients on a coarser k-mesh as a check (5 atoms, 1,728 k-points): 56 s on 4 vCPUs (Intel Xeon).", "r²SCAN single point (5 atoms, 864 k-points): 32 s on 4 vCPUs (AMD EPYC).", "Together these used 14 vCPU-minutes."]}}